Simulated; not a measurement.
{"formula": "YRuSn2", "space_group": "Cmcm", "property": "electric field gradients and quadrupole couplings", "method": {"name": "r²SCAN", "program": "dft", "known_error": "In our tests on 74 crystals, 83 quadrupole couplings of various elements lay typically 10% from the measured ones, and within 25% four times in five, though small ones can be far off."}, "notes": ["The gradients are for atoms at rest. Vzz is the tensor's principal value of largest size. A coupling is the size of eQVzz/h, for the isotope's tabulated quadrupole moment Q (Stone, IAEA, INDC(NDS)-0833, 2021).", "Spin–orbit coupling is left out, which can move the gradients at and beside Sn. In our tests it moved some heavy elements' by next to nothing, and Bi's in Bi₂Se₃ by over half."], "caution": "Some of these results are doubtful; see the notes after them.", "structure": {"cell": {"a": 4.343, "b": 10.73, "c": 7.426}, "sites": [["Y", "4c", 0, 0.0715, 0.25], ["Ru", "4c", 0, 0.7903, 0.25], ["Sn", "8f", 0, 0.3584, 0.0464]], "relaxed_in": "r²SCAN", "starting_structure": "a calculated one from the Open Quantum Materials Database"}, "values": {"sites": {"Y": {"Vzz_1e21_V_per_m2": -7.32, "asymmetry": 0.82}, "Ru": {"Vzz_1e21_V_per_m2": 5.88, "asymmetry": 0.22, "Vzz_axis": "along c", "isotope": "101Ru", "quadrupole_coupling_size_MHz": 65.4, "highest_NQR_line_MHz": 19.4}, "Sn": {"Vzz_1e21_V_per_m2": 15.4, "asymmetry": 0.27}}}, "ground_state": {"method": "r²SCAN", "program": "dft", "energy_above_hull_meV_per_atom": 0, "magnetic_order": "none"}, "notes_on_the_results": {"notes": ["By Löwdin's projections, Ru's d orbitals hold 7.65 electrons, and dxy + dx²−y² − (dxz + dyz)/2 − dz² is +0.15, with z along the axis of Vzz. These counts move charge from anions to cations, so they compare only between sites with like neighbours, and to about 0.03 electron. A positive imbalance makes Vzz more positive, but uneven p orbitals, which aren't counted, often outweigh it.", "At Y and Sn, a coarser mesh of k-points may change the gradient by up to a quarter, or by 0.04 × 10²¹ V/m² where it is small.", "Where the asymmetry is near 1, Vzz's sign and axis say little."]}, "run_times": {"this_property": ["r²SCAN single point with electric field gradients, 2 runs (8 atoms): 6 s (1,080 k-points) and 20 s (2,240 k-points) on 16 vCPUs (AMD EPYC).", "r²SCAN single point (8 atoms, 540 k-points): 29 s on 4 vCPUs (AMD EPYC).", "Together these used 8.9 vCPU-minutes."]}}